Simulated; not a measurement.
{"formula": "CaAg3Al3", "space_group": "P2_1/m", "property": "plasma frequency and Fermi velocity", "method": {"name": "r²SCAN", "program": "The DFT code and BoltzTraP2 26.3.1", "known_error": "In our tests on 28 metals, its plasma frequencies missed the measured ones by 13% in the median and were mostly too high, most of all in the magnets Fe and FeSn, at 1.7 and 2.6 times the measured."}, "notes": ["BoltzTraP2 interpolated the bands from 12628 irreducible k-points. The sums over the Fermi surface are at 300 K, without spin–orbit coupling. The plasma frequency is Drude's, unscreened. All electrons are taken to have one mean free path λ, which isn't calculated. Correlations that make electrons heavier are left out."], "values": {"plasma_frequency_eV": 4.96, "rms_fermi_velocity_1e5_m_per_s": 7.49, "resistivity_times_mean_free_path_1e-16_ohm_m2": 15.9, "lowest_plasma_frequency_eV": 4.33, "highest_plasma_frequency_eV": 5.66, "resistivity_times_mean_free_path_along_best_axis_1e-16_ohm_m2": 11.9, "resistivity_times_mean_free_path_along_worst_axis_1e-16_ohm_m2": 20.4}, "structure": {"cell": {"a": 6.344, "b": 4.467, "c": 9.548, "beta": 102.49}, "sites": [["Ca", "2e", 0.1259, 0.25, 0.2743], ["Ag", "2e", 0.0829, 0.25, 0.5897], ["Ag", "2e", 0.6292, 0.25, 0.4544], ["Ag", "2e", 0.7908, 0.25, 0.9492], ["Al", "2e", 0.195, 0.25, 0.8933], ["Al", "2e", 0.4926, 0.25, 0.7009], ["Al", "2e", 0.5405, 0.25, 0.139]], "relaxed_in": "r²SCAN", "starting_structure": "a calculated one from the Alexandria database"}, "ground_state": {"method": "r²SCAN", "program": "dft", "energy_above_hull_meV_per_atom": 85, "magnetic_order": "none"}, "notes_on_the_results": {"notes": ["The plasma frequency is 5.66 eV along b, 4.80 at 22° from [10−1] and 4.33 at 2° from [101], with a root mean square of 4.96. On their own k-mesh, these sums have 0.32 states per eV and atom at the Fermi level.", "The resistivity times λ is 11.9 × 10⁻¹⁶ Ω m² along b, 17.9 at 21° from [10−1] and 20.4 at 2° from [101], with a harmonic mean of 15.9."]}, "run_times": {"this_property": ["r²SCAN single point with band energies, 28 runs (14 atoms, 168 k-points): from 16 s (bands at 91 k-points) to 93 s (bands at 972 k-points) on 16 vCPUs (Intel Xeon), summing to 22 min.", "BoltzTraP2, band interpolation and Boltzmann transport, 4 runs (14 atoms, 7 bands): from 6 s (91 irreducible k-points) to 13 s (1,628 irreducible k-points) on 4 vCPUs (AMD EPYC), summing to 33 s.", "BoltzTraP2, band interpolation and Boltzmann transport, 2 runs (14 atoms, 7 bands): 1.9 min (4,480 irreducible k-points) and 7.7 min (12,628 irreducible k-points) on 32 vCPUs.", "Together these used 11 vCPU-hours."]}}